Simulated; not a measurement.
{"formula": "Mg2In4Ga", "space_group": "P1", "property": "electric field gradients and quadrupole couplings", "method": {"name": "r²SCAN", "program": "dft", "known_error": "In our tests on 74 crystals, 83 quadrupole couplings of various elements lay typically 10% from the measured ones, and within 25% four times in five, though small ones can be far off."}, "notes": ["The gradients are for atoms at rest. Vzz is the tensor's principal value of largest size. A coupling is the size of eQVzz/h, for the isotope's tabulated quadrupole moment Q (Stone, IAEA, INDC(NDS)-0833, 2021). A site's number counts its element's sites in the structure's order.", "Spin–orbit coupling is left out, which can move the gradients at and beside In. In our tests it moved some heavy elements' by next to nothing, and Bi's in Bi₂Se₃ by over half."], "caution": "Some of these results are doubtful; see the notes after them.", "structure": {"cell": {"a": 6.449, "b": 7.147, "c": 7.675, "alpha": 70.56, "beta": 89.58, "gamma": 76.71}, "sites": [["Mg", "1a", 0, 0, 0], ["Mg", "1a", 0.0821, 0.6991, 0.4406], ["Mg", "1a", 0.2211, 0.1408, 0.295], ["Mg", "1a", 0.577, 0.7043, 0.4399], ["In", "1a", 0.2885, 0.8383, 0.717], ["In", "1a", 0.3657, 0.564, 0.1407], ["In", "1a", 0.4357, 0.2921, 0.58], ["In", "1a", 0.4913, 1.0081, 0.0029], ["In", "1a", 0.7349, 0.1163, 0.2994], ["In", "1a", 0.7945, 0.8241, 0.7336], ["In", "1a", 0.8646, 0.5635, 0.1562], ["In", "1a", 0.935, 0.2869, 0.5881], ["Ga", "1a", 0.142, 0.4066, 0.8805], ["Ga", "1a", 0.6602, 0.41, 0.8719]], "relaxed_in": "r²SCAN", "starting_structure": "a calculated one from the Alexandria database"}, "values": {"sites": {"Mg1": {"Vzz_1e21_V_per_m2": -0.31, "asymmetry": 0.54, "isotope": "25Mg", "quadrupole_coupling_size_MHz": 1.49, "highest_NQR_line_MHz": 0.426}, "Mg2": {"Vzz_1e21_V_per_m2": -0.31, "asymmetry": 0.13, "isotope": "25Mg", "quadrupole_coupling_size_MHz": 1.48, "highest_NQR_line_MHz": 0.441}, "Mg3": {"Vzz_1e21_V_per_m2": -0.08, "asymmetry": 0.52, "isotope": "25Mg", "quadrupole_coupling_size_MHz": 0.409, "highest_NQR_line_MHz": 0.117}, "Mg4": {"Vzz_1e21_V_per_m2": 0.36, "asymmetry": 0.97, "isotope": "25Mg", "quadrupole_coupling_size_MHz": 1.73, "highest_NQR_line_MHz": 0.459}, "In1": {"Vzz_1e21_V_per_m2": -8.55, "asymmetry": 0.43, "isotope": "115In", "quadrupole_coupling_size_MHz": 160, "highest_NQR_line_MHz": 26.2}, "In2": {"Vzz_1e21_V_per_m2": 2.26, "asymmetry": 0.98, "isotope": "115In", "quadrupole_coupling_size_MHz": 42.2, "highest_NQR_line_MHz": 6.46}, "In3": {"Vzz_1e21_V_per_m2": -2.02, "asymmetry": 0.92, "isotope": "115In", "quadrupole_coupling_size_MHz": 37.7, "highest_NQR_line_MHz": 5.83}, "In4": {"Vzz_1e21_V_per_m2": 3.65, "asymmetry": 0.87, "isotope": "115In", "quadrupole_coupling_size_MHz": 68.1, "highest_NQR_line_MHz": 10.6}, "In5": {"Vzz_1e21_V_per_m2": -5.49, "asymmetry": 0.51, "isotope": "115In", "quadrupole_coupling_size_MHz": 103, "highest_NQR_line_MHz": 16.7}, "In6": {"Vzz_1e21_V_per_m2": -6.26, "asymmetry": 0.6, "isotope": "115In", "quadrupole_coupling_size_MHz": 117, "highest_NQR_line_MHz": 18.9}, "In7": {"Vzz_1e21_V_per_m2": -2.69, "asymmetry": 0.57, "isotope": "115In", "quadrupole_coupling_size_MHz": 50.2, "highest_NQR_line_MHz": 8.14}, "In8": {"Vzz_1e21_V_per_m2": 2.56, "asymmetry": 0.63, "isotope": "115In", "quadrupole_coupling_size_MHz": 47.7, "highest_NQR_line_MHz": 7.69}, "Ga1": {"Vzz_1e21_V_per_m2": -2.37, "asymmetry": 0.65, "Vzz_axis": "towards a neighbouring Mg", "isotope": "69Ga", "quadrupole_coupling_size_MHz": 9.81, "highest_NQR_line_MHz": 5.24}, "Ga2": {"Vzz_1e21_V_per_m2": 1.48, "asymmetry": 0.88, "Vzz_axis": "at 80° to its shortest bond (to In)", "isotope": "69Ga", "quadrupole_coupling_size_MHz": 6.12, "highest_NQR_line_MHz": 3.43}}}, "ground_state": {"method": "r²SCAN", "program": "dft", "energy_above_hull_meV_per_atom": 72, "magnetic_order": "none"}, "notes_on_the_results": {"notes": ["At Ga1, a coarser mesh of k-points changes the gradient by 10%.", "At Ga2, a coarser mesh of k-points changes the gradient by 19%.", "By Löwdin's projections, Ga1's p orbital along the axis of Vzz holds 0.80 electrons, and the two across it 0.62 each on average; Ga2's p orbital along the axis of Vzz holds 0.58 electrons, and the two across it 0.67 each on average. These counts move charge from anions to cations, so they compare only between sites with like neighbours, and to about 0.03 electron. In our tests an imbalance of under 0.2 electron followed the gradient poorly.", "At Mg1, Mg2, Mg3, Mg4, In1, In2, In3, In4, In5, In6, In7 and In8, a coarser mesh of k-points may change the gradient by up to a quarter, or by 0.04 × 10²¹ V/m² where it is small.", "Where the asymmetry is near 1, Vzz's sign and axis say little."]}, "run_times": {"this_property": ["r²SCAN single point with electric field gradients, 2 runs (14 atoms): 51 s (288 k-points) and 91 s (630 k-points) on 16 vCPUs (AMD EPYC).", "r²SCAN single point (14 atoms, 288 k-points): 55 s on 16 vCPUs (AMD EPYC).", "Together these used 53 vCPU-minutes."]}}